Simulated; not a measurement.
{"formula": "ZrVMn", "space_group": "Amm2", "property": "altermagnetism and spin splitting", "method": {"name": "r²SCAN", "program": "dft", "known_error": "Its classing of a given order agreed with a second analysis for all 137 antiferromagnets in our tests, so it is as sure as the calculated order and structure."}, "notes": ["The remaining notes are on the crystal's structure and ground state.", "r²SCAN can give a metal moments that are too large, or that the real one lacks, and can choose the wrong order.", "r²SCAN's large moments on V or Mn made several metals' volumes over 5% too large in our tests."], "structure": {"cell": {"a": 8.267, "b": 5.254, "c": 9.093}, "sites": [["Zr", "4c", 0.1867, 0, 0], ["Zr", "4c", 0.3144, 0, 0.3294], ["V", "4c", 0.2539, 0, 0.6678], ["V", "4d", 0, 0.2385, 0.251], ["Mn", "2a", 0, 0, 0.4983], ["Mn", "2b", 0.5, 0, 0.8384], ["Mn", "4e", 0.5, 0.248, 0.083]], "relaxed_in": "r²SCAN", "starting_structure": "a guess, made by putting other elements into another crystal's structure, and relaxing or resizing it with learned potentials"}, "values": {"is_altermagnet": false, "largest_spin_moment_within_a_sphere_μB": 3.0}, "ground_state": {"method": "r²SCAN", "program": "dft", "energy_above_hull_meV_per_atom": 56, "magnetic_order": "antiferromagnetic"}, "notes_on_the_results": {"notes": ["In the calculated order, spins are opposed in all of the Mn3–V1 pairs at 2.55 Å and in all of the Mn2–V1 pairs at 2.56 Å. An element's sites are numbered as they come in the structure. The real crystal's pattern can be another.", "It isn't an altermagnet, since a translation takes one spin's atoms to the other's, which makes the two spins' bands the same at every k-point. None of the orders that were searched is one.", "The remaining notes are on the crystal's structure and ground state.", "The crystal lies 56 meV per atom above another structure of this formula, one from OQMD in space group Imma."]}}